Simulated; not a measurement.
{"formula": "C17H13AgClN3O4S", "space_group": "P-1", "property": "spin–orbit splittings at the band edges", "method": {"name": "r²SCAN with spin–orbit coupling", "program": "dft", "known_error": "In our tests on 11 semiconductors with no atom heavier than tellurium, r²SCAN's split-off energies were typically 5% under the measured ones (in Carrier and Wei, arXiv:cond-mat/0403409), while its gaps are usually too narrow, and its spin splittings have had only one test against measurement (Sakano et al., arXiv:1205.3005)."}, "notes": ["The bands, and so the gap, were made self-consistent with spin–orbit coupling, with no atom moved.", "The crystal has an inversion, which with time reversal keeps every level twofold, so no band's spins are split.", "Coordinates of k are in the reciprocal axes of the conventional cell.", "The remaining notes are on the crystal's structure and ground state.", "r²SCAN+rVV10 puts Cu's and Ag's filled d levels too high, so such a compound's gap is typically 0.6 to 1.1 eV too narrow, and can close."], "values": {"r²SCAN_gap_without_the_coupling_eV": 1.68, "r²SCAN_gap_with_the_coupling_eV": 1.67, "valence_top_at": "near k = (0.35, 0.07, 0.65)", "conduction_bottom_at": "zone-boundary point k = (0.5, 0.5, 0.5)", "valence_spin_splitting_meV": 0, "valence_spin_splitting_coefficient_α_eV_Å": 0, "conduction_spin_splitting_meV": 0, "conduction_spin_splitting_coefficient_α_eV_Å": 0}, "structure": {"cell": {"a": 7.366, "b": 10.607, "c": 11.256, "alpha": 77.07, "beta": 71.21, "gamma": 77.96}, "sites": [["Ag", "2i", 0.0922, 0.0518, 0.0767], ["C", "2i", 0.0909, 0.0588, 0.6372], ["C", "2i", 0.154, 0.8348, 0.6898], ["C", "2i", 0.1813, 0.4266, 0.1796], ["C", "2i", 0.2043, 0.0557, 0.5129], ["C", "2i", 0.2074, 0.3846, 0.0658], ["C", "2i", 0.2474, 0.7287, 0.0334], ["C", "2i", 0.2672, 0.8228, 0.5671], ["C", "2i", 0.2932, 0.171, 0.8], ["C", "2i", 0.2971, 0.9357, 0.4756], ["C", "2i", 0.3412, 0.4256, 0.2213], ["C", "2i", 0.3926, 0.3388, 0.9958], ["C", "2i", 0.4094, 0.0304, 0.2449], ["C", "2i", 0.4247, 0.1757, 0.68], ["C", "2i", 0.4261, 0.9292, 0.346], ["C", "2i", 0.4466, 0.6669, 0.9626], ["C", "2i", 0.4582, 0.9751, 0.8735], ["C", "2i", 0.4741, 0.6206, 0.8509], ["O", "2i", 0.1106, 0.7322, 0.9886], ["O", "2i", 0.221, 0.3874, 0.4707], ["O", "2i", 0.2354, 0.7776, 0.129], ["O", "2i", 0.4816, 0.5109, 0.643], ["N", "2i", 0.0679, 0.9506, 0.7254], ["N", "2i", 0.1941, 0.6199, 0.3701], ["N", "2i", 0.3084, 0.0715, 0.8954], ["H", "2i", 0.0175, 0.1498, 0.67], ["H", "2i", 0.05, 0.6136, 0.4097], ["H", "2i", 0.0826, 0.386, 0.0341], ["H", "2i", 0.1302, 0.7504, 0.7641], ["H", "2i", 0.1686, 0.2462, 0.8225], ["H", "2i", 0.2246, 0.682, 0.2831], ["H", "2i", 0.2232, 0.1478, 0.4484], ["H", "2i", 0.2947, 0.1132, 0.2564], ["H", "2i", 0.3289, 0.726, 0.5445], ["H", "2i", 0.3503, 0.6188, 0.8201], ["H", "2i", 0.403, 0.2579, 0.6066], ["H", "2i", 0.4144, 0.3061, 0.907], ["H", "2i", 0.4695, 0.9001, 0.9544], ["S", "2i", 0.3237, 0.4773, 0.3654], ["Cl", "2i", 0.0529, 0.5203, 0.7349]], "relaxed_in": "r²SCAN+rVV10", "starting_structure": "a measured one from the Crystallography Open Database"}, "ground_state": {"method": "r²SCAN+rVV10", "program": "dft", "energy_above_hull_meV_per_atom": 283, "magnetic_order": "none"}, "notes_on_the_results": {"notes": ["Without the coupling, neither edge is a threefold level that lies clear of the other bands, so no split-off energy is given."]}, "run_times": {"this_property": ["r²SCAN single point, 2 runs (80 atoms): 11 s (12 k-points) and 15 s (60 k-points) on 16 vCPUs (AMD EPYC).", "r²SCAN single point with band energies, 2 runs (80 atoms, 12 k-points): 20 s (bands at 22 k-points) and 32 s (bands at 68 k-points) on 16 vCPUs.", "r²SCAN+SOC single point with band energies (80 atoms, 12 k-points, with a search for the band edges over many further k-points): 42 s on 16 vCPUs (AMD EPYC).", "Together these used 32 vCPU-minutes."]}}